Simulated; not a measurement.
{"formula": "C9H14N2O2S", "space_group": "P-1", "property": "effective masses", "method": {"name": "r²SCAN+rVV10 without spin–orbit coupling or phonons, as the bare bands' conductivity masses, averaged over each edge's carriers at 300 K", "program": "The DFT code and BoltzTraP2 26.3.1"}, "notes": ["A carrier's mass is the harmonic mean over directions.", "The distance to the next band is the least at one k-point, among the states within 0.1 eV of the edge.", "Coordinates of k are in the reciprocal axes of the conventional cell.", "The remaining notes are on the crystal's structure and ground state.", "In a crystal of molecules, the gap in r²SCAN+rVV10 was typically 35 to 45% narrower than by G₀W₀ in our tests."], "structure": {"cell": {"a": 7.228, "b": 7.491, "c": 10.176, "alpha": 87.11, "beta": 70.86, "gamma": 72.56}, "sites": [["C", "2i", 0.0572, 0.2837, 0.3964], ["C", "2i", 0.1028, 0.1019, 0.8418], ["C", "2i", 0.1401, 0.7219, 0.5663], ["C", "2i", 0.1699, 0.6055, 0.7881], ["C", "2i", 0.1685, 0.3198, 0.2486], ["C", "2i", 0.1808, 0.2497, 0.4874], ["C", "2i", 0.2274, 0.1468, 0.7011], ["C", "2i", 0.2662, 0.7711, 0.4296], ["C", "2i", 0.3252, 0.1425, 0.1658], ["H", "2i", 0.0326, 0.7802, 0.1096], ["H", "2i", 0.0532, 0.9799, 0.8349], ["H", "2i", 0.0811, 0.4541, 0.0818], ["H", "2i", 0.1781, 0.8941, 0.3914], ["H", "2i", 0.1968, 0.0699, 0.9098], ["H", "2i", 0.2509, 0.0371, 0.1604], ["H", "2i", 0.2509, 0.4206, 0.2493], ["H", "2i", 0.2851, 0.2632, 0.7089], ["H", "2i", 0.3179, 0.6569, 0.3508], ["H", "2i", 0.3582, 0.027, 0.6481], ["H", "2i", 0.3903, 0.6825, 0.6337], ["H", "2i", 0.4019, 0.1765, 0.0602], ["H", "2i", 0.4017, 0.7957, 0.4402], ["H", "2i", 0.4414, 0.0843, 0.2154], ["O", "2i", 0.0953, 0.198, 0.6156], ["O", "2i", 0.3554, 0.2646, 0.4494], ["N", "2i", 0.0201, 0.4048, 0.1768], ["N", "2i", 0.2436, 0.6762, 0.6615], ["S", "2i", 0.3225, 0.5313, 0.8869]], "relaxed_in": "r²SCAN+rVV10", "starting_structure": "a measured one from the Crystallography Open Database"}, "values": {"electron_mass_mₑ": 3.8, "electron_masses_by_direction_mₑ": {"at 6° from [1−10]": 2.4, "at 5° from [110]": 3.7, "at 5° from the normal to the ab plane": 9.4}, "electron_density_of_states_mass_mₑ": 3.8, "effective_density_of_conduction_states_at_300_K_per_cm3": 1.9e+20, "conduction_bottom_at": "zone-boundary point k = (0.5, 0, 0.5)", "distance_to_the_next_conduction_band_eV": 0.3, "hole_mass_mₑ": 6.5, "hole_masses_by_direction_mₑ": {"at 5° from b": 3.8, "at 15° from [101]": 8.2, "at 22° from the normal to the bc plane": 13}, "hole_density_of_states_mass_mₑ": 8.3, "effective_density_of_valence_states_at_300_K_per_cm3": 6e+20, "valence_top_at": "zone-boundary point k = (0.5, 0.5, 0)", "distance_to_the_next_valence_band_eV": 0.04}, "ground_state": {"method": "r²SCAN+rVV10", "program": "dft", "energy_above_hull_meV_per_atom": 143, "magnetic_order": "none"}, "notes_on_the_results": {"notes": ["The remaining notes are on the crystal's structure and ground state.", "Its volume ends 5% smaller than in the measured structure from which it began. The calculation leaves out thermal and zero-point expansion."], "on_the_method": {"known_error": "We have no test on crystals of molecules or on bands as narrow as its electrons' and holes', whose masses depend strongly on the functional, and whose real carriers often hop as small polarons."}}, "run_times": {"this_property": ["r²SCAN+rVV10 single point with band energies, 6 runs (56 atoms, 18 k-points): from 7 s (bands at 1 k-point) to 81 s (bands at 320 k-points) on 16 vCPUs, summing to 3.1 min.", "BoltzTraP2, band interpolation and Boltzmann transport (56 atoms, 7 bands, 408 irreducible k-points): 6 s on 4 vCPUs (AMD EPYC).", "Together these used 49 vCPU-minutes."]}}